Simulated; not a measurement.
{"formula": "CoMnAsO6", "space_group": "C2/c", "property": "lattice thermal conductivity", "of": {"temperature_K": 300}, "method": {"name": "the phonons' Boltzmann equation with three-phonon, four-phonon and isotope scattering but none by spins, and wave-like tunnelling between branches, on forces from r²SCAN+U", "program": "The DFT code, phono3py 4.13 and FourPhonon 1.3, with our own scripts for the force constants", "known_error": "Our test against measurement left out runs that failed such a check."}, "notes": ["The forces are those of the antiferromagnetic state that was calculated, at 0 K. Heat that the spins carry is left out, and so is their scattering of phonons. That scattering would lower the lattice's part, above all where the spins are disordered. In our test at 300 K, MnF₂, MnO and MnTe, and NiO and Fe₂O₃ with a U, came out at 0.7 to 1.4 times their measured conductivities, but Cr₂O₃ at 3.4 times.", "The crystal is taken as perfectly ordered, and any mixing of its elements on one kind of site, as in a solid solution, would usually lower the conductivity, and greatly if their masses differ widely.", "An element's sites are numbered in the order in which the structure lists them.", "Wavevectors q are in the reciprocal axes of the conventional cell.", "The remaining notes are on the crystal's structure and ground state.", "The crystal's structure is within 0.1 Å of space group P-31c.", "In our tests on oxides, the gap in r²SCAN with a U missed measured ones by 0.5 eV on average, and was about as often too wide as too narrow.", "r²SCAN+U can choose the wrong magnetic order, or give one to a crystal that really has none.", "With a U, an order of the d orbitals can distort a crystal far more than it really does."], "caution": "Some of these results are doubtful; see the notes after them.", "values": {"conductivity_W_per_m_K": null}, "structure": {"cell": {"a": 4.759, "b": 8.341, "c": 8.634, "beta": 90.55}, "sites": [["Co", "4a", 0, 0, 0], ["Mn", "4e", 0, 0.3359, 0.25], ["As", "4e", 0, 0.6687, 0.25], ["O", "8f", 0.1525, 0.494, 0.8672], ["O", "8f", 0.171, 0.1767, 0.8669], ["O", "8f", 0.1829, 0.1746, 0.3659]], "relaxed_in": "r²SCAN+U (U = 2.3 eV on Co and 1.7 eV on Mn)", "starting_structure": "a calculated one from the Alexandria database"}, "ground_state": {"method": "r²SCAN+U", "program": "dft", "energy_above_hull_meV_per_atom": 52, "magnetic_order": "antiferromagnetic", "kind_of_order_is_decided_in_this_method": false}, "notes_on_the_results": {"notes": ["Those differ slightly, which adds to the error of any difference between the runs, and can by itself fail a check.", "The conductivity isn't settled, since the fitted force constants miss the cubic forces by 26.3%, where the limit is 25%. That is a failure of the fit, which in a magnet or a metal can come of the electrons changing their state as the atoms move.", "The solution itself came to 14.7 W/(m K), as a mean over directions. That and the figures below may be far off, and count as no values. The force constants were fitted to the forces in 40 randomly displaced supercells, with Born charges found by perturbation theory with PBEsol+U, on the crystal as relaxed in that, with a U of 3.32 eV on Co and 3.9 eV on Mn.", "By direction, the solution came to 15.7 W/(m K) along a, 16.0 along b and 12.6 along c.", "The heat capacity is 3.06 MJ/(m³ K). In displacements as large as classical thermal motion's, the cubic forces are 13% of the harmonic ones. The strongest bonds set that figure, which says little of a loosely held atom. Over all the modes, most of which carry little heat, the phonons' widths are on average 0.9% of their frequencies. Four-phonon collisions make 3% of the scattering of those that carry the heat.", "Half of the heat is carried by phonons below 107 cm⁻¹, and nine tenths below 254, in a spectrum that reaches 716. Half is carried by free paths of over 41 nm, in modes that hold 1.2% of the heat capacity. Half is carried by phonons that are faster than 4.1 km/s, and half by those that live longer than 9.0 ps. These medians follow whichever modes still carry the heat, so more scattering can raise them.", "By frequency, in steps of 50 cm⁻¹ from zero, the shares of the heat are 9, 37, 27, 11, 5, 3, 2 and 2%, with 3% above 400. By branch, counted from the lowest at each wavevector, the first 6 carry 16, 27, 24, 5, 9 and 3%, and the other 48 together 17%.", "These are the 8 modes with the largest shares of the heat on this mesh of 350 wavevectors, each with its number of equivalent wavevectors, its frequency, speed and lifetime, and their joint share: branch 3 at q = (0, 0, 1/5), ×2, 55 cm⁻¹, 7.0 km/s, 53 ps, 4.0%; branch 3 at q = (0, 1/5, 0), ×2, 67 cm⁻¹, 8.2 km/s, 34 ps, 3.6%; branch 2 at q = (0, 1/5, 0), ×2, 38 cm⁻¹, 4.7 km/s, 85 ps, 3.0%; branch 3 at q = (1/7, 0, 0), ×2, 82 cm⁻¹, 8.1 km/s, 19 ps, 2.6%; branch 3 at q = (1/7, 1/5, 0), ×4, 108 cm⁻¹, 8.0 km/s, 12 ps, 2.5%; branch 2 at q = (1/7, 1/5, 0), ×4, 56 cm⁻¹, 4.3 km/s, 32 ps, 1.9%; branch 3 at q = (0, 1/5, 1/5), ×4, 85 cm⁻¹, 7.5 km/s, 12 ps, 1.8%; branch 2 at q = (1/7, 0, 0), ×2, 45 cm⁻¹, 4.5 km/s, 38 ps, 1.6%. The modes nearest Γ also stand for the longer waves that the mesh misses, so their shares, and those of the lowest frequencies, depend on the mesh.", "It would be 3% higher without four-phonon scattering, the same with one isotope of each element, and 1% higher by relaxation times. Tunnelling between modes gives 3% of it, or 0.43 W/(m K), which is left out of the shares of the heat above. Our own correction for the longest sound waves, which phono3py's mesh samples poorly, gives 14% of the conductivity. In grains of 100 nm, whose walls scatter every phonon, it is 9.54 W/(m K), or 65% as much. That includes 0.44 W/(m K) of tunnelling, which was calculated again with the walls' scattering added to the modes' widths. Of the heat in those grains, tunnelling aside, half is carried below 128 cm⁻¹ and nine tenths below 314, and the lowest three branches carry 55%. With tunnelling, the conductivity within such a grain is 10.3 W/(m K) along a, 10.1 along b and 8.19 along c.", "By the fitted force constants, the lowest optical mode at Γ is 117 cm⁻¹, moving the atoms mostly along a, with 41% of its kinetic energy on O (14% on O1 and 14% on O3), 34% on As and 26% on Mn; and the lowest mode of the waves that double the cell, at q = (0, 0, 1/2), is 72 cm⁻¹, moving the atoms mostly along a, with 34% of its kinetic energy on O (12% on O2 and 12% on O1), 28% on As, 20% on Mn and 17% on Co. A mode can be low because its atoms are heavy, so these shares needn't show which atom is held most loosely.", "A separate calculation of its harmonic spectrum, by frozen waves, found no imaginary mode at its own wavevectors.", "The remaining notes are on the crystal's structure and ground state.", "The crystal's relaxation began in space group P-31c with 18 atoms in the primitive cell, and didn't keep that symmetry."]}, "run_times": {"this_property": ["Drawing of randomly displaced supercells: 3 s on 4 vCPUs (AMD EPYC).", "r²SCAN+U single point, 43 runs (spin-polarised): from 1.7 min (108 atoms, 2×2×2 k-mesh) to 28 min (180 atoms, 2×2×2 k-mesh) on 16 vCPUs, summing to 7.0 h.", "r²SCAN+U single point (180 atoms, 4 k-points, spin-polarised): 46 min on 16 vCPUs (Intel Xeon).", "PBEsol+U single point, 3 runs (36 atoms, spin-polarised): from 15 s (36 k-points) to 19 s (128 k-points) on 16 vCPUs, summing to 52 s.", "PBEsol+U search for the lowest filling of the orbitals (36 atoms, 12 k-points, spin-polarised, light settings): 4.0 min on 4 vCPUs (Intel Xeon).", "PBEsol+U relaxation (36 atoms, 54 k-points, spin-polarised, 6 steps): 20 s on 16 vCPUs (AMD EPYC).", "PBEsol+U single point with band energies, 2 runs (36 atoms, 128 k-points, spin-polarised): 29 s (bands at 34 k-points) and 85 s (bands at 144 k-points) on 16 vCPUs.", "PBEsol+U DFPT permittivity and Born charges with their ground state (36 atoms, 128 k-points, further k-points of its own for the field's response, spin-polarised): 27 min on 16 vCPUs (Intel Xeon).", "phono3py and FourPhonon, phonon Boltzmann transport with three-phonon scattering and randomly sampled four-phonon processes, after a fit of force constants to given forces (18 atoms, 350 three-phonon q-points): 4.0 min on 16 vCPUs (AMD EPYC).", "Together these used 133 vCPU-hours."]}}